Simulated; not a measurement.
{"formula": "OsOF3", "space_group": "Cmcm", "property": "relaxed structure and formation energy", "method": {"name": "r²SCAN+rVV10", "program": "dft", "known_error": "On layered crystals in our tests, it missed measured formation enthalpies by 0.08 eV per atom and volumes by 1.9% on average; but in 131 F-rich crystals, r²SCAN+rVV10, mostly without a U, made every volume smaller than the measured one, by 6% on average. Its competing phases and elements may have used any of our builds. Put on one zero, their energies agreed within 0.13 meV per atom in nine of ten, but about one magnetic run in fifty ended in another state."}, "notes": ["A learned potential took the relaxation's first steps, and DFT finished it. No distortion of lower symmetry was looked for, except any that an order of spins or orbitals brings, so the crystal may be unstable against one.", "The values with spin–orbit coupling rest on a further run, with no atom moved and the spins started along c. All the others leave it out.", "The hull is built from a list of measured and predicted phases of these elements, in the same method. Most of those were relaxed by a learned potential and then loosely by DFT, which in a few left the potential's cell as it was.", "In our tests the cohesive energies of 22 transition metals missed by 0.4 eV per atom on average, and a compound carries its elements' errors in proportion.", "A label such as F1 counts that element's sites, in the structure's order.", "The formation energy is relative to hcp Os, O₂ molecules and F₂ molecules.", "Its gap is called direct or indirect in the zone of the magnetic cell, which is twice as large as the crystal's primitive cell and folds its bands.", "Without a U, the gap in r²SCAN+rVV10 of a compound with moments on an open d shell can be several times too narrow.", "With spin–orbit coupling a gap in r²SCAN+rVV10 is usually too narrow, so it needn't be nearer the real one than the gap without.", "The magnetic orders were compared without spin–orbit coupling, which is strong on Os, and can change which is lowest.", "r²SCAN+rVV10 can choose the wrong magnetic order, or give one to a crystal that really has none."], "values": {"formation_energy_eV_per_atom": -1.756, "energy_above_hull_meV_per_atom": 18, "cohesive_energy_eV_per_atom": 4.58, "band_gap_eV": 0.91, "gap_is_direct": false, "least_direct_gap_eV": 1.14, "density_g_per_cm3": 7.57, "volume_Å3_per_atom": 11.55, "magnetic_order": "antiferromagnetic", "kind_of_order_is_decided_in_this_method": true, "net_moment_μB_per_formula_unit": 0.0, "formation_energy_with_spin_orbit_eV_per_atom": -1.761, "band_gap_with_spin_orbit_eV": 0.77, "dimensions_of_bonding": 2, "is_polar": false, "nearest_neighbours_Å": {"Os–O": 1.8, "Os–F": 1.89}, "neighbours": {"Os": "2 O at 1.80 Å and 4 F (2 at 1.89 and 2 at 2.01 Å) [OsO₂F₄ octahedron, angles 84 to 97°]", "O": "2 Os at 1.80 Å (180° apart)", "F1": "2 Os at 2.01 Å (180° apart)", "F2": "1 Os at 1.89 Å"}, "shortest_distances_of_other_pairs_Å": {"Os–Os": 3.61}, "lowest_mixture_of_other_formulas": [{"formula": "OsF5", "space_group": "P2_1/c", "share_of_atoms": 0.72, "formation_energy_eV_per_atom": -1.945, "structure_is_from": "the Materials Project"}, {"formula": "Os2O5", "space_group": "C2/c", "share_of_atoms": 0.28, "formation_energy_eV_per_atom": -1.124, "structure_is_from": "OQMD"}], "energy_above_that_mixture_meV_per_atom": -41}, "structure": {"cell": {"a": 7.956, "b": 5.393, "c": 5.384}, "sites": [["Os", "4c", 0, 0.2224, 0.25], ["O", "4a", 0, 0, 0], ["F", "4b", 0, 0.5, 0], ["F", "8g", 0.2356, 0.2601, 0.25]], "relaxed_in": "r²SCAN+rVV10", "before_relaxation": {"source": "a calculated one from the Open Quantum Materials Database", "space_group": "Cmcm", "cell": {"a": 7.681, "b": 5.39, "c": 5.347}, "sites": [["Os", "4c", 0, 0.2216, 0.25], ["O", "4a", 0, 0, 0], ["F", "4b", 0, 0.5, 0], ["F", "8g", 0.2468, 0.2637, 0.25]]}}, "notes_on_the_results": {"notes": ["Through its 2 O and 4 F, Os shares corners with 4 Os (Os–O/F–Os 180°).", "The strongest bonds, judged by their lengths, form layers, and the shortest contact between those is F–F at 2.70 Å.", "The crystal lies 18 meV per atom above another structure of this formula, one built by analogy with a form of NbOF₃, in space group P2_12_12_1. That structure has a formation energy of −1.774 eV per atom and 11.7 Å³ per atom, and is listed with 20 atoms in its primitive cell. On its own mesh of k-points, that structure's gap is 0.8 eV in r²SCAN+rVV10 (a full calculation may find another magnetic order, and a gap that differs by about 1 eV).", "The relaxed crystal is itself among the listed phases, one from OQMD."]}, "run_times": {"relaxation_and_ground_state": ["The learned potential PET-MAD, first guess at the structure, which DFT may not use (10 atoms): 16 s on 4 vCPUs (Intel Xeon).", "r²SCAN+rVV10 single point, 11 runs (10 atoms): from 7 s (216 k-points, light settings) to 16 s (216 k-points, spin-polarised, light settings) on 4 vCPUs (Intel Xeon), summing to 1.9 min.", "r²SCAN+rVV10 single point, 7 runs (20 atoms, spin-polarised, light settings): from 8 s (108 k-points) to 24 s (144 k-points) on 16 vCPUs (Intel Xeon), summing to 1.7 min.", "r²SCAN+rVV10 relaxation, 10 runs: from 10 s (10 atoms, 810 k-points, 2 steps) to 29 s (10 atoms, 360 k-points, spin-polarised, 8 steps) on 16 vCPUs (Intel Xeon), summing to 3.2 min.", "r²SCAN+rVV10 single point with band energies, 4 runs (20 atoms, spin-polarised): from 13 s (72 k-points, bands at 14 k-points) to 37 s (192 k-points, bands at 126 k-points) on 16 vCPUs (Intel Xeon), summing to 87 s.", "r²SCAN+rVV10+SOC single point with band energies, 2 runs (20 atoms, 72 k-points): 35 s (bands at 14 k-points) and 44 s (with a search for the band edges over many further k-points) on 16 vCPUs (Intel Xeon).", "Together these used 2.2 vCPU-hours."]}}